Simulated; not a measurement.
{"formula": "Ca4Ti4GeSi3O20", "space_group": "P1", "property": "relaxed structure and formation energy", "method": {"name": "r²SCAN", "program": "dft", "known_error": "On oxides and halides in our tests, it missed measured formation enthalpies by 0.07 eV per atom and volumes by 1% on average. Its competing phases and elements may have used any of our builds. Put on one zero, their energies agreed within 0.13 meV per atom in nine of ten, but about one magnetic run in fifty ended in another state."}, "notes": ["A learned potential took the relaxation's first steps, and DFT finished it. No distortion of lower symmetry was looked for, except any that an order of spins or orbitals brings, so the crystal may be unstable against one.", "The hull is built from a list of measured and predicted phases of these elements, in the same method. Most of those were relaxed by a learned potential and then loosely by DFT, which in a few left the potential's cell as it was.", "In our tests the cohesive energies of 22 transition metals missed by 0.4 eV per atom on average, and a compound carries its elements' errors in proportion.", "A label such as Ca1 counts that element's sites, in the structure's order.", "The crystal's structure is within 0.1 Å of space group P2.", "In a wide-gap oxide of Ti, V, Nb, Ta, Mo or W, the gap in r²SCAN is typically 0 to 15% below the measured edge of absorption, by our tests."], "caution": "Some of these results are doubtful; see the notes after them.", "structure": {"cell": {"a": 6.599, "b": 7.066, "c": 8.742, "alpha": 90.02, "beta": 89.99, "gamma": 113.81}, "sites": [["Ca", "1a", 0, 0, 0], ["Ca", "1a", -0.0002, 0.5005, 0.6539], ["Ca", "1a", 0.5004, 0.9967, 0.4959], ["Ca", "1a", 0.5003, 0.497, 0.1569], ["Ti", "1a", -0.0013, 0.2523, 0.3237], ["Ti", "1a", 0.0009, 0.7489, 0.3231], ["Ti", "1a", 0.4978, 0.7426, 0.8293], ["Ti", "1a", 0.5023, 0.246, 0.8262], ["Ge", "1a", 0.0004, 0.9999, 0.6447], ["Si", "1a", 0.0001, 0.4996, 0.0062], ["Si", "1a", 0.4997, 0.4988, 0.508], ["Si", "1a", 0.4998, 0.9988, 0.1447], ["O", "1a", -0.0003, 0.4995, 0.3937], ["O", "1a", -0.0003, 0.9994, 0.2588], ["O", "1a", 0.0999, 0.3663, 0.113], ["O", "1a", 0.1097, 0.8569, 0.5345], ["O", "1a", 0.1848, 0.6587, 0.8908], ["O", "1a", 0.1896, 0.1731, 0.7719], ["O", "1a", 0.3129, 0.3405, 0.3923], ["O", "1a", 0.3143, 0.8393, 0.2599], ["O", "1a", 0.3997, 0.1322, 0.0392], ["O", "1a", 0.4007, 0.6324, 0.6149], ["O", "1a", 0.4995, 0.4993, 0.8994], ["O", "1a", 0.4998, 0.9994, 0.7568], ["O", "1a", 0.5988, 0.365, 0.6143], ["O", "1a", 0.6004, 0.8656, 0.0396], ["O", "1a", 0.6849, 0.1588, 0.26], ["O", "1a", 0.6863, 0.6581, 0.3927], ["O", "1a", 0.8111, 0.8263, 0.7714], ["O", "1a", 0.815, 0.3409, 0.8907], ["O", "1a", 0.8907, 0.1426, 0.5347], ["O", "1a", 0.8998, 0.6325, 0.1131]], "relaxed_in": "r²SCAN", "before_relaxation": {"source": "a calculated one from the Materials Project", "space_group": "P1", "cell": {"a": 6.689, "b": 7.184, "c": 8.815, "alpha": 90.02, "beta": 90.01, "gamma": 114.18}, "sites": [["Ca", "1a", 0, 0, 0], ["Ca", "1a", 0.0001, 0.4986, 0.6511], ["Ca", "1a", 0.5044, 0.9861, 0.4956], ["Ca", "1a", 0.5048, 0.4868, 0.1548], ["Ti", "1a", 0.0024, 0.2565, 0.3242], ["Ti", "1a", 0.0043, 0.7529, 0.3197], ["Ti", "1a", 0.4994, 0.729, 0.8297], ["Ti", "1a", 0.5044, 0.2324, 0.8234], ["Ge", "1a", 0.0041, 0.9968, 0.644], ["Si", "1a", 0.0031, 0.496, 0.0039], ["Si", "1a", 0.5022, 0.492, 0.5064], ["Si", "1a", 0.5019, 0.992, 0.144], ["O", "1a", 0.0055, 0.4957, 0.3906], ["O", "1a", 0.0053, 0.9953, 0.2588], ["O", "1a", 0.1005, 0.3615, 0.1105], ["O", "1a", 0.1101, 0.8511, 0.5345], ["O", "1a", 0.1873, 0.6518, 0.8871], ["O", "1a", 0.1931, 0.1668, 0.7732], ["O", "1a", 0.3152, 0.3365, 0.3894], ["O", "1a", 0.3162, 0.8359, 0.2606], ["O", "1a", 0.4049, 0.1271, 0.0393], ["O", "1a", 0.406, 0.6273, 0.6126], ["O", "1a", 0.4998, 0.4932, 0.8975], ["O", "1a", 0.4995, 0.9932, 0.7562], ["O", "1a", 0.5989, 0.3576, 0.6125], ["O", "1a", 0.5995, 0.8573, 0.0394], ["O", "1a", 0.6892, 0.1491, 0.2597], ["O", "1a", 0.6901, 0.6488, 0.3904], ["O", "1a", 0.8129, 0.8257, 0.772], ["O", "1a", 0.8163, 0.3388, 0.8886], ["O", "1a", 0.8959, 0.1407, 0.5349], ["O", "1a", 0.9051, 0.6298, 0.1109]]}}, "values": {"formation_energy_eV_per_atom": -3.207, "energy_above_hull_meV_per_atom": 1, "cohesive_energy_eV_per_atom": 6.39, "band_gap_eV": 3.4, "density_g_per_cm3": 3.69, "volume_Å3_per_atom": 11.65, "magnetic_order": "none", "dimensions_of_bonding": 3, "is_polar": true, "nearest_neighbours_Å": {"Si–O": 1.63, "Ge–O": 1.75, "Ti–O": 1.83, "Ca–O": 2.25}, "neighbours": {"Ca1": "9 O (7 at 2.26 to 2.60 and 2 at 3.25 Å) and 1 Ge at 3.11 Å [2 more O at 3.55 to 3.56 Å]", "Ca2, Ca3 and Ca4": "9 O (7 at 2.25 to 2.63 and 2 at 3.20 to 3.27 Å) and 1 Si at 3.07 to 3.08 Å [more O from 3.55 Å]", "Ti1, Ti2, Ti3 and Ti4": "6 O at 1.83 to 2.03 Å [TiO₆ octahedron, uneven bonds, angles 85 to 94°]", "Ge": "4 O at 1.75 Å [GeO₄ tetrahedron, angles 101 to 114°]", "Si1, Si2 and Si3": "4 O at 1.63 to 1.64 Å [SiO₄ tetrahedron, angles 104 to 113°]", "O1, O2, O11 and O12": "2 Ti at 1.83 to 1.92 Å (141 to 145° apart) and 1 Ca at 2.25 to 2.28 Å", "O3, O9, O10, O13, O14 and O20": "1 Si at 1.64 Å, 1 Ti at 2.01 to 2.03 Å (Si–O–Ti 127 to 129°) and 2 Ca at 2.44 to 2.63 Å", "O4 and O19": "1 Ge at 1.75 Å, 1 Ti at 2.02 Å (Ge–O–Ti 124°) and 2 Ca at 2.38 to 2.56 Å", "O5, O7, O8, O15, O16 and O18": "1 Si at 1.63 to 1.64 Å, 1 Ti at 1.98 to 2.00 Å (Si–O–Ti 141 to 143°) and 2 Ca (1 at 2.43 to 2.44 and 1 at 3.22 to 3.27 Å)", "O6 and O17": "1 Ge at 1.75 Å, 1 Ti at 1.97 Å (Ge–O–Ti 135 to 138°) and 2 Ca (1 at 2.41 and 1 at 3.20 to 3.21 Å)"}, "shortest_distances_of_other_pairs_Å": {"Ti–Si": 3.28, "Ti–Ge": 3.32, "Ca–Ti": 3.34, "Ti–Ti": 3.5, "Ge–Si": 3.92, "Si–Si": 3.92, "Ca–Ca": 3.97}, "lowest_mixture_of_other_formulas": [{"formula": "CaTiSiO5", "space_group": "P2_1/c", "share_of_atoms": 0.75, "formation_energy_eV_per_atom": -3.323, "structure_is_from": "the Materials Project"}, {"formula": "CaTiGeO5", "space_group": "C2/c", "share_of_atoms": 0.25, "formation_energy_eV_per_atom": -2.863, "structure_is_from": "the Materials Project"}], "energy_above_that_mixture_meV_per_atom": 1}, "notes_on_the_results": {"notes": ["Through its 9 O, each Ca shares edges with 4 Ca, 4 Ti, 0 to 2 Ge and 1 to 3 Si, and corners with 2 Ti, 0 to 2 Ge and 0 to 2 Si. Through its 6 O, each Ti shares edges with 4 Ca, and corners with 2 Ca, 2 Ti (Ti–O–Ti 141 to 145°), 1 Ge and 3 Si. Through its 4 O, Ge shares edges with 3 Ca, and corners with 2 Ca and 4 Ti. Through its 4 O, each Si shares edges with 3 Ca, and corners with 2 Ca and 4 Ti.", "The formation energy is relative to fcc Ca, ω-Ti (lower in r²SCAN than its usual form), diamond Ge, diamond Si and O₂ molecules.", "No moments survive from a start with parallel spins.", "Whether the band gap is direct is left open, since the calculated cell is nearly 2 copies of a smaller one, whose bands it folds together."]}, "run_times": {"relaxation_and_ground_state": ["The learned potential PET-MAD, first guess at the structure, which DFT may not use (32 atoms): 21 s on 4 vCPUs (AMD EPYC).", "r²SCAN single point (32 atoms, 24 k-points, spin-polarised): 18 s on 16 vCPUs (AMD EPYC).", "r²SCAN relaxation, 2 runs (32 atoms): 32 s (24 k-points, 8 steps) and 42 s (120 k-points, 2 steps) on 16 vCPUs (AMD EPYC).", "r²SCAN single point with band energies, 2 runs (32 atoms, 24 k-points): 28 s (bands at 50 k-points) and 76 s (bands at 131 k-points) on 16 vCPUs (AMD EPYC).", "Together these used 54 vCPU-minutes."]}}